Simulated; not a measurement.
{"formula": "K3In2Sb3", "space_group": "Cmcm", "property": "orbital make-up of the electronic states", "method": {"name": "r²SCAN+rVV10, with Löwdin's projections of the states", "program": "our DFT code", "known_error": "In our tests on 61 crystals, our DFT code and VASP agreed within 0.05 eV on a centre and 1 point on a share nine times in ten, but another choice of orbitals often changes a share by 10 to 60% of itself, and typically moves a centre by 0.1 eV, or by 0.3 for an early metal's d and 0.7 for a metal's p."}, "notes": ["Our DFT code projects the states on free atoms' orbitals, made orthogonal by Löwdin's method, and our own script averages over energy, so counts and shares are approximate.", "A shell's centre is the mean energy of the middle 80% of its filled states, over all its element's atoms, and its marks are the means around their 10% and 90% points. Its count includes its share of the bonds, so a formally empty shell has one too.", "Energies are from the valence-band top, and states are counted down to −17 eV. A shell may have gaps between its marks, so its centre is a mean and needn't be a level. Weight in a distant band can pull a mark far out, and the centre too.", "The shares of the highest filled and the lowest empty state are means over any states that are degenerate with them. Those within 0.3 eV can differ, since a flatter band nearby can outweigh that state.", "The rest of the states lies in shells that aren't named, such as most elements' outer s, or in no orbital, as between the atoms. Most metals' empty p shells aren't projected on, so their neighbours' counts and shares take in part of that weight.", "These states are calculated without spin–orbit coupling, which would split In 5p and Sb 5p."], "caution": "The crystal's structure or ground state is in some doubt; see the notes after the results.", "structure": {"cell": {"a": 4.718, "b": 14.277, "c": 16.282}, "sites": [["K", "4c", 0, 0.1609, 0.25], ["K", "8f", 0, 0.4431, 0.1109], ["In", "8f", 0, 0.2551, 0.5953], ["Sb", "4c", 0, 0.8467, 0.25], ["Sb", "8f", 0, 0.1331, 0.0491]], "relaxed_in": "r²SCAN+rVV10", "starting_structure": "a calculated one from the Alexandria database"}, "values": {"filled_shells": {"K 3p": {"electrons_per_atom": 6.0, "centre_eV": -15.0, "lower_mark_eV": -15.1, "upper_mark_eV": -14.9}, "In 5s": {"electrons_per_atom": 1.2, "centre_eV": -5.89, "lower_mark_eV": -9.8, "upper_mark_eV": -3.9}, "In 5p": {"electrons_per_atom": 1.9, "centre_eV": null, "lower_mark_eV": null, "upper_mark_eV": -1.3}, "Sb 5s": {"electrons_per_atom": 1.6, "centre_eV": -8.88, "lower_mark_eV": -10.2, "upper_mark_eV": -5.1}, "Sb 5p": {"electrons_per_atom": 3.9, "centre_eV": -2.02, "lower_mark_eV": -4.8, "upper_mark_eV": -0.6}}, "shares_within_0.3_eV_of_the_valence_band_top_percent": {"Sb 5p": 93, "In 5p": 2, "In 5s": 1, "the rest": 5}, "shares_within_0.3_eV_of_the_conduction_band_bottom_percent": {"Sb 5p": 39, "In 5s": 31, "In 5p": 12, "Sb 5s": 4, "the rest": 13}, "shares_of_the_highest_filled_state_percent": {"Sb 5p": 96, "In 5p": 1, "the rest": 3}, "shares_of_the_lowest_empty_state_percent": {"Sb 5p": 46, "In 5s": 36, "In 5p": 4, "Sb 5s": 1, "the rest": 14}}, "ground_state": {"method": "r²SCAN+rVV10", "program": "our DFT code", "energy_above_hull_meV_per_atom": 21, "magnetic_order": "none"}, "notes_on_the_results": {"notes": ["Part of In 5p lies far down, among the s bands, which pull its lower mark down to −9.4 eV, and can pull its centre too, which comes out at −3.74 eV, so neither is given as a value.", "The highest energy at which K 3p holds most of the states is −14.89 eV, and the next band begins 4.30 eV above that.", "The remaining notes are on the crystal's structure and ground state.", "The crystal lies 21 meV per atom above another structure of this formula, one built by analogy with a form of K₃In₂As₃, in space group Cmce.", "In r²SCAN+rVV10, a gap as narrow as this crystal's is often half the real one, or less."]}, "run_times": {"this_property": ["Our DFT code, r²SCAN+rVV10 single point with density of states (16 atoms, 147 k-points, 676-point k-mesh for the density of states): 45 s on 16 vCPUs (AMD EPYC)."]}}